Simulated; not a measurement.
{"formula": "CsC4O3N2H4I", "space_group": "P-1", "property": "lattice thermal conductivity", "of": {"temperature_K": 300}, "method": {"name": "the phonons' Boltzmann equation with three-phonon, four-phonon and isotope scattering, and wave-like tunnelling between branches, on forces from r²SCAN", "program": "The DFT code, phono3py 4.13 and FourPhonon 1.3, with our own scripts for the force constants", "known_error": "In our tests near 300 K, some in PBEsol, crystals that were too anharmonic for this method or had imaginary modes came out at 0.3 to 4 times the measured value."}, "notes": ["Wavevectors q are in the reciprocal axes of the conventional cell.", "The values leave out spin–orbit coupling.", "The remaining notes are on the crystal's structure and ground state.", "The gap in r²SCAN is typically 20 to 30% too narrow, by our tests.", "With spin–orbit coupling a gap in r²SCAN is usually too narrow, so it needn't be nearer the real one than the gap without."], "caution": "Some of these results are doubtful; see the notes after them.", "values": {"conductivity_W_per_m_K": null}, "structure": {"cell": {"a": 7.363, "b": 7.589, "c": 9.414, "alpha": 110.54, "beta": 101.26, "gamma": 95.92}, "sites": [["Cs", "2i", 0.1745, 0.4053, 0.289], ["C", "2i", 0.2413, 0.9198, 0.6582], ["C", "2i", 0.33, 1.0003, 0.8307], ["C", "2i", 0.359, 0.2279, 0.6487], ["C", "2i", 0.3866, 0.2132, 0.9063], ["O", "2i", 0.1521, 0.7568, 0.5882], ["O", "2i", 0.393, 0.3219, 0.5721], ["O", "2i", 0.4291, 0.2981, 0.0491], ["N", "2i", 0.2764, 0.037, 0.5801], ["N", "2i", 0.3973, 0.3097, 0.8097], ["H", "2i", 0.2411, 0.9489, 0.8935], ["H", "2i", 0.233, 0.9807, 0.4596], ["H", "2i", 0.4538, 0.454, 0.8598], ["H", "2i", 0.4603, 0.9427, 0.8461], ["I", "2i", 0.1328, 0.8417, 0.1605]], "relaxed_in": "r²SCAN", "starting_structure": "a measured one from the Crystallography Open Database"}, "ground_state": {"method": "r²SCAN", "program": "dft", "energy_above_hull_meV_per_atom": 79, "magnetic_order": "none"}, "notes_on_the_results": {"notes": ["The conductivity isn't settled, since the calculation gives its phonons a mean width of 21.9% of their frequencies, counting none as over 100%, which is too wide for the method, whose limit is 8%. That width may be the method's error, since the crystal has stiff bonds, with phonons up to 3237 cm⁻¹, and where such bonds swing, as in a molecular ion, this method can overstate four-phonon scattering. Without four-phonon scattering, whose calculated rates are unsure once they are so high, the mean width would be 4.5%. The fitted force constants give no imaginary phonon.", "The solution itself came to 0.90 W/(m K), as a mean over directions. That and the figures below may be far off, and count as no values. In our tests, crystals that were too anharmonic mostly came out at 0.4 to 0.9 times their measured conductivities, but CuI at 4 times. The force constants were fitted to the forces in 142 randomly displaced supercells, with Born charges found by perturbation theory with r²SCAN.", "By direction, the solution came to 0.97 W/(m K) along a, 0.91 along b and 0.92 along c, and its principal values are 0.78, 0.87 and 1.06. The lowest lies 28° from the normal to a and b.", "The heat capacity is 1.27 MJ/(m³ K). In displacements as large as classical thermal motion's, the cubic forces are 13% of the harmonic ones. The strongest bonds set that figure, which says little of a loosely held atom. Over all the modes, most of which carry little heat, the phonons' widths are on average 21.9% of their frequencies, and would be 4.5% without four-phonon scattering. Four-phonon collisions make 38% of the scattering of those that carry the heat.", "Half of the heat is carried by phonons below 23 cm⁻¹, and nine tenths below 49, in a spectrum that reaches 3237 and whose widest gap runs from 1765 to 2980. Half is carried by free paths of over 5.8 nm, in modes that hold 0.70% of the heat capacity. Half is carried by phonons that are faster than 1.5 km/s, and half by those that live longer than 3.5 ps. These medians follow whichever modes still carry the heat, so more scattering can raise them.", "By frequency, in steps of 10 cm⁻¹ from zero, the shares of the heat are 7, 34, 27, 15, 8, 4 and 2%, with 4% above 70. By branch, counted from the lowest at each wavevector, the first 6 carry 24, 32, 20, 5, 3 and 3%, and the other 84 together 13%.", "These are the 8 modes with the largest shares of the heat on this mesh of 175 wavevectors, each with its number of equivalent wavevectors, its frequency, speed and lifetime, and their joint share: branch 2 at q = (1/7, 0, 0), ×2, 10 cm⁻¹, 1.9 km/s, 20 ps, 6.1%; branch 3 at q = (1/7, 0, 0), ×2, 16 cm⁻¹, 2.3 km/s, 9.6 ps, 4.2%; branch 1 at q = (0, 0, 1/5), ×2, 9 cm⁻¹, 1.1 km/s, 29 ps, 3.7%; branch 1 at q = (1/7, 0, 0), ×2, 9 cm⁻¹, 1.5 km/s, 18 ps, 3.3%; branch 3 at q = (0, 0, 1/5), ×2, 25 cm⁻¹, 2.9 km/s, 4.1 ps, 3.3%; branch 2 at q = (0, 0, 1/5), ×2, 14 cm⁻¹, 1.8 km/s, 8.6 ps, 2.6%; branch 1 at q = (1/7, 0, −1/5), ×2, 11 cm⁻¹, 1.4 km/s, 14 ps, 2.6%; branch 2 at q = (0, 1/5, 0), ×2, 17 cm⁻¹, 1.8 km/s, 6.8 ps, 2.5%. The modes nearest Γ also stand for the longer waves that the mesh misses, so their shares, and those of the lowest frequencies, depend on the mesh. The four-phonon rates are sampled at random, so the lifetime and share of a mode that is scattered mostly that way can be far off.", "It would be 19% higher without four-phonon scattering, the same with one isotope of each element, and the same by relaxation times. Tunnelling between modes gives 80% of it, or 0.72 W/(m K), which is left out of the shares of the heat above. Our own correction for the longest sound waves, which phono3py's mesh samples poorly, gives 4% of the conductivity. In grains of 100 nm, whose walls scatter every phonon, it is 0.88 W/(m K), or 98% as much. That includes 0.72 W/(m K) of tunnelling, which was calculated again with the walls' scattering added to the modes' widths. Of the heat in those grains, tunnelling aside, half is carried below 25 cm⁻¹ and nine tenths below 50, and the lowest three branches carry 74%. With tunnelling, the conductivity within such a grain is 0.95 W/(m K) along a, 0.89 along b and 0.90 along c. Tunnelling isn't calculated again for the mean values without four-phonon scattering and with one isotope of each element, but is held at 0.72 W/(m K).", "By the fitted force constants, the lowest optical mode at Γ is 30 cm⁻¹, with 51% of its kinetic energy on I, 18% on Cs, 11% on O and 10% on C; and the lowest mode of the waves that double the cell, at q = (0, 0, 1/2), is 17 cm⁻¹, moving the atoms mostly along a, with 54% of its kinetic energy on I, 17% on Cs and 12% on C. Under 40 cm⁻¹ the fit can be off by tens of cm⁻¹, and can hide a weak instability. A mode can be low because its atoms are heavy, so these shares needn't show which atom is held most loosely.", "At 300 K its phonons are strongly damped. Heat then also shifts their frequencies, which is left out, and can change the value by a third or more. The widths and the four-phonon share may be too high, and the conductivity too low, since the crystal has stiff bonds, with phonons up to 3237 cm⁻¹, and where such bonds swing, as in a molecular ion, this method can overstate four-phonon scattering. Hydrogen's zero-point motion is large, and its effect on the force constants is left out. In our test, r²SCAN gave LiH 1.5 times its measured conductivity, and NaH 3 times a pressed pellet's.", "In its harmonic spectrum, by frozen waves, a mode at Γ or on the zone's boundary is too soft, beside the calculation's noise, to be sure of its frequency or that it's real."]}, "run_times": {"this_property": ["Drawing of randomly displaced supercells: 5 s on 4 vCPUs (AMD EPYC).", "r²SCAN single point, 146 runs: from 6 s (120 atoms, 2 k-points) to 36 s (150 atoms, 4 k-points) on 16 vCPUs, summing to 32 min.", "r²SCAN DFPT permittivity and Born charges with their ground state (30 atoms, 3×3×3 k-mesh, further k-points of its own for the field's response): 20 s on 16 vCPUs (AMD EPYC).", "phono3py and FourPhonon, phonon Boltzmann transport with three-phonon scattering and randomly sampled four-phonon processes, after a fit of force constants to given forces (30 atoms, 175 three-phonon q-points): 19 min on 32 vCPUs (AMD EPYC).", "Together these used 19 vCPU-hours."]}}